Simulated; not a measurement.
{"material": "amorphous SiO₂/largely crystalline HfO₂ with an oxide layer of 75% Zr and 25% Gd", "family": "dipole layers between amorphous silica and largely crystalline hafnia", "design": {"dopant": "Gd", "codopant": "Zr", "share": 75}, "added_cations_1e14_per_cm2": {"Gd": 1.81, "Zr": 5.44}, "method": "Learned potentials made this structure. NEP89 quenched the two films, and PET-MAD relaxed them, and then, with every mass set to 25 u, melted the middle of the stack at 5000 K, held it at 3200 K for 4.5 ps, cooled it to 1400 K in 9 ps and then to 100 K, and relaxed it. r²SCAN in VASP at 420 eV (PAW, Γ point, dipole correction) then relaxed it for up to 12 steps, towards 0.12 eV/Å. Atoms tagged 0 stayed where the potentials put them, and those tagged 2 moved as one body. A threshold shift is the vacuum step of a blank, which is the same stack with a layer of HfO₂, less this stack's. The learned potential is poor for open 4f shells, so it melted Y in place of Gd, and only the DFT relaxation tells the two apart. There Gd is trivalent, with its 4f electrons held in the core, so their levels are left out of the gap. Our DFT code has no PAW file of Eu, Gd or Yb with 4f in the core, so VASP calculated these cells. The undoped ones are our DFT code's.", "check_against_measurements": "This method missed its check: for six elements, differences between mean shifts were 0.32 V off, where 0.25 was allowed and predicting no change gives 0.44. That supports a large change's direction, and not its size. The other quantities are unchecked. Measured with Gd alone, in other stacks: about −0.35 V from a cap of unknown dose, though +0.11 V without the gate's silicon overlayer (Caraveo-Frescas et al., Applied Physics Letters, 2012). No measured shift was compared for Zr.", "limits": "There is no silicon channel, gate metal or fixed charge, and the layer was put at the interface by hand. The potentials have no explicit long-range electrostatics. PET-MAD's energies favour large dipoles more than r²SCAN's do, so it probably exaggerates differences between layers. The slab's free faces can set its gap. The melt's height is fixed by an assumed volume for each oxide, which the added thickness mostly repeats.", "note": "This is one small glass. Its step scatters from glass to glass by 0.6 to 1.2 V, depending on the layer, so only the mean of many is a prediction. A state's shares are of its weight inside VASP's PAW spheres, and another division would give other shares.", "zero_of_the_shifts": "The blank only adds HfO₂ to HfO₂, which should shift nothing, yet its vacuum step lies 0.26 ± 0.05 V from that of the stack with no layer, for an unknown cause. So the zero of these shifts is unsure by about that much, and those from the blank were mostly more negative than the measured ones. This layer's mean shift is negative from the blank and positive from the stack with no layer, so the calculation doesn't show which way it moves a threshold.", "threshold_shift_of_all_cells_V": {"mean": -0.094, "standard_error": 0.072, "cells": 128, "mean_from_the_stack_with_no_layer": 0.171}, "r2SCAN": {"vacuum_step_hafnia_less_silica_eV": -2.119, "slab_gap_eV": 3.952, "highest_filled_state_shares": {"Si": 0.0, "O": 0.9, "Hf": 0.04, "Gd": 0.0, "Zr": 0.05}, "lowest_empty_state_shares": {"Si": 0.0, "O": 0.15, "Hf": 0.84, "Gd": 0.0, "Zr": 0.01}, "threshold_shift_V": 0.746, "largest_force_left_eV_per_angstrom": 0.074, "dopants": {"Gd": {"effective_coordination_number": 5.61, "oxygen_bond_angstrom": 2.313, "share_of_its_oxygens_on_Si": 0.2, "share_of_its_oxygens_on_Hf": 0.7}, "Zr": {"effective_coordination_number": 4.79, "oxygen_bond_angstrom": 2.062, "share_of_its_oxygens_on_Si": 0.48, "share_of_its_oxygens_on_Hf": 0.48}}, "Si_O_Si_bridges": 41, "oxygens_on_one_Si": 14, "O_O_bonds": 0}, "structure_from_the_learned_potentials": {"cell_angstrom": [10.5, 10.5, 29.0], "elements": "Si Si Si O Si O Si O O O O Si Si Si Si O O Si O Si Si O O Si O Si O O Si O O Si O Si O Si Si O Si Si Si O O O O O O O O Si O O O O Si O O O O O O O O O O O O O O O O O O Hf Hf O O O O O O O O O Hf O O O O O O O O Hf O O O Hf O Hf O O Hf O Hf Hf Hf O O O Hf O O Hf Hf O O Hf O O Hf Hf O O O Hf Hf O O Hf Hf O Hf O O O O Hf Hf O O Hf O O O O Gd O Zr O O Zr Zr O O Zr O O O Zr O O O O Zr Gd O", "tags": "10111100011101110101110110100110100001000111000001010100100100000101011121111211211122212221211122121122112222222211222211212111121121211212122111111111111111111111111", "positions_angstrom": [[4.238, 6.684, 10.802], [4.583, 10.281, 6.185], [5.336, 2.16, 10.649], [9.497, 2.406, 11.817], [0.983, 8.584, 11.71], [8.586, 3.936, 10.07], [7.96, 3.932, 8.57], [3.571, 0.845, 5.427], [2.392, 4.998, 7.689], [4.573, 4.556, 16.668], [5.527, 6.638, 9.769], [8.158, 6.159, 11.702], [2.43, 1.911, 5.944], [4.807, 3.078, 15.92], [2.851, 0.612, 11.37], [2.649, 0.876, 9.775], [4.439, 0.126, 7.788], [1.807, 5.323, 11.919], [9.932, 1.533, 7.443], [9.758, 3.891, 11.209], [8.406, 1.29, 11.223], [4.452, 7.76, 11.999], [4.771, 2.489, 8.966], [4.862, 7.995, 13.616], [3.454, 5.394, 11.662], [3.667, 1.329, 8.589], [3.001, 6.861, 9.78], [2.744, 3.464, 5.516], [8.448, 7.494, 6.742], [0.139, 8.849, 13.058], [4.504, 0.9, 11.337], [3.612, 7.319, 6.472], [1.404, 4.846, 13.408], [7.721, 10.218, 6.003], [0.664, 5.128, 5.823], [2.115, 6.365, 8.52], [6.062, 6.389, 8.21], [6.642, 5.809, 11.986], [2.249, 4.91, 6.064], [8.604, 1.15, 8.297], [9.87, 1.815, 5.839], [2.269, 9.553, 11.557], [0.06, 8.534, 10.358], [8.641, 6.642, 10.206], [9.361, 3.34, 5.502], [0.924, 1.578, 5.374], [7.606, 2.42, 8.112], [9.434, 7.773, 8.02], [8.337, 8.736, 5.701], [9.934, 7.326, 9.463], [4.711, 6.505, 7.35], [5.204, 3.451, 11.575], [7.852, 10.403, 7.616], [8.333, 0.153, 12.346], [9.651, 4.77, 6.246], [9.295, 4.494, 7.818], [0.621, 6.28, 9.131], [6.132, 10.405, 5.658], [3.072, 6.178, 5.416], [0.848, 4.312, 10.979], [4.128, 8.732, 5.886], [7.008, 7.414, 7.436], [8.808, 6.131, 5.911], [6.715, 4.896, 8.2], [2.352, 7.602, 7.482], [1.255, 6.907, 11.99], [8.712, 0.802, 5.26], [9.347, 5.601, 15.223], [2.51, 1.845, 7.571], [9.05, 0.812, 9.805], [8.687, 7.336, 12.663], [9.24, 5.032, 12.245], [8.769, 1.609, 23.667], [3.284, 6.863, 19.578], [8.675, 0.055, 19.572], [2.064, 8.504, 19.782], [5.442, 3.318, 18.663], [8.738, 3.36, 21.712], [6.948, 10.173, 18.459], [9.787, 10.21, 17.911], [1.084, 8.595, 23.74], [4.695, 8.555, 19.999], [4.281, 1.487, 20.004], [9.803, 7.084, 17.912], [4.893, 5.097, 22.196], [8.772, 8.601, 23.676], [8.736, 10.348, 21.72], [2.303, 5.099, 19.841], [6.013, 3.351, 21.9], [3.523, 1.602, 23.679], [8.741, 6.859, 21.711], [1.727, 0.226, 18.592], [0.768, 6.854, 21.911], [1.067, 4.844, 18.233], [9.939, 3.781, 17.853], [10.071, 5.115, 20.037], [3.524, 8.592, 23.667], [7.482, 6.85, 23.293], [9.954, 1.615, 20.002], [10.149, 5.105, 22.198], [4.743, 5.268, 20.027], [1.81, 9.076, 16.571], [7.477, 3.355, 23.293], [3.489, 6.831, 21.719], [8.789, 6.664, 19.667], [3.321, 10.216, 19.59], [10.149, 8.6, 22.21], [3.483, 10.354, 21.722], [3.484, 3.342, 21.713], [3.522, 5.088, 23.673], [10.149, 1.603, 22.205], [1.082, 1.603, 23.735], [1.079, 5.103, 23.731], [7.48, 10.352, 23.301], [5.807, 8.578, 17.987], [1.838, 1.234, 15.679], [0.761, 3.353, 21.914], [2.233, 10.349, 23.31], [6.333, 8.598, 23.724], [0.762, 10.35, 21.927], [8.717, 3.264, 19.484], [5.944, 5.264, 18.251], [6.328, 5.102, 23.722], [1.866, 4.654, 16.343], [8.769, 5.109, 23.663], [3.598, 3.408, 19.613], [6.319, 1.639, 17.986], [7.125, 4.006, 14.094], [7.393, 5.214, 16.829], [2.232, 6.845, 23.303], [0.763, 8.802, 18.199], [9.622, 8.626, 20.045], [4.892, 1.602, 22.202], [7.112, 7.181, 18.695], [6.33, 1.608, 23.726], [8.21, 2.231, 17.607], [6.412, 2.704, 16.114], [4.9, 8.596, 22.2], [8.329, 3.689, 15.696], [6.008, 10.352, 21.916], [7.349, 1.727, 19.839], [2.233, 3.349, 23.301], [6.014, 6.847, 21.902], [2.013, 3.023, 18.471], [6.713, 8.189, 16.305], [9.278, 8.222, 15.113], [1.466, 2.723, 14.148], [1.984, 6.742, 17.889], [0.079, 6.766, 14.009], [4.656, 6.477, 14.306], [4.332, 1.688, 16.664], [8.34, 7.012, 16.449], [3.074, 6.156, 16.081], [4.258, 9.88, 17.742], [4.012, 9.109, 14.496], [3.184, 10.316, 15.964], [4.541, 6.843, 17.84], [2.136, 1.542, 12.46], [6.91, 1.744, 10.764], [8.306, 9.049, 13.497], [4.21, 3.341, 14.432], [6.4, 8.572, 13.559], [7.543, 4.908, 19.559], [9.982, 2.645, 15.268], [5.512, 4.57, 13.188], [0.369, 1.68, 17.34], [1.723, 7.039, 14.937]]}, "structure_after_r2SCAN": {"cell_angstrom": [10.5, 10.5, 29.0], "elements": "Si Si Si O Si O Si O O O O Si Si Si Si O O Si O Si Si O O Si O Si O O Si O O Si O Si O Si Si O Si Si Si O O O O O O O O Si O O O O Si O O O O O O O O O O O O O O O O O O Hf Hf O O O O O O O O O Hf O O O O O O O O Hf O O O Hf O Hf O O Hf O Hf Hf Hf O O O Hf O O Hf Hf O O Hf O O Hf Hf O O O Hf Hf O O Hf Hf O Hf O O O O Hf Hf O O Hf O O O O Gd O Zr O O Zr Zr O O Zr O O O Zr O O O O Zr Gd O", "tags": "10111100011101110101110110100110100001000111000001010100100100000101011121111211211122212221211122121122112222222211222211212111121121211212122111111111111111111111111", "positions_angstrom": [[4.266, 6.629, 10.766], [4.583, 10.281, 6.185], [5.392, 2.098, 10.603], [9.539, 2.369, 11.776], [1.077, 8.529, 11.651], [8.594, 3.931, 10.067], [7.96, 3.932, 8.57], [3.571, 0.845, 5.427], [2.392, 4.998, 7.689], [4.767, 4.364, 16.623], [5.563, 6.615, 9.768], [8.265, 6.133, 11.698], [2.43, 1.911, 5.944], [5.008, 2.901, 15.846], [2.934, 0.537, 11.333], [2.661, 0.852, 9.766], [4.439, 0.126, 7.788], [1.868, 5.247, 11.803], [9.932, 1.533, 7.443], [9.814, 3.841, 11.152], [8.462, 1.228, 11.215], [4.513, 7.662, 11.989], [4.771, 2.489, 8.966], [5.03, 7.874, 13.555], [3.504, 5.313, 11.556], [3.667, 1.329, 8.589], [3.027, 6.863, 9.759], [2.744, 3.464, 5.516], [8.448, 7.494, 6.742], [0.269, 8.776, 13.023], [4.58, 0.82, 11.268], [3.612, 7.319, 6.472], [1.485, 4.79, 13.3], [7.721, 10.218, 6.003], [0.664, 5.128, 5.823], [2.115, 6.365, 8.52], [6.062, 6.389, 8.21], [6.754, 5.757, 11.981], [2.249, 4.91, 6.064], [8.604, 1.15, 8.297], [9.87, 1.815, 5.839], [2.379, 9.474, 11.507], [0.121, 8.536, 10.328], [8.68, 6.659, 10.21], [9.361, 3.34, 5.502], [0.924, 1.578, 5.374], [7.606, 2.42, 8.112], [9.434, 7.773, 8.02], [8.337, 8.736, 5.701], [9.957, 7.335, 9.451], [4.711, 6.505, 7.35], [5.268, 3.393, 11.532], [7.852, 10.403, 7.616], [8.434, 0.09, 12.35], [9.651, 4.77, 6.246], [9.295, 4.494, 7.818], [0.63, 6.27, 9.132], [6.132, 10.405, 5.658], [3.072, 6.178, 5.416], [0.907, 4.232, 10.876], [4.128, 8.732, 5.886], [7.008, 7.414, 7.436], [8.808, 6.131, 5.911], [6.715, 4.896, 8.2], [2.352, 7.602, 7.482], [1.33, 6.843, 11.898], [8.712, 0.802, 5.26], [9.54, 5.44, 15.11], [2.51, 1.845, 7.571], [9.082, 0.771, 9.785], [8.81, 7.278, 12.687], [9.372, 5.012, 12.192], [9.028, 1.419, 23.473], [3.542, 6.678, 19.407], [8.896, -0.133, 19.41], [2.337, 8.31, 19.619], [5.726, 3.146, 18.55], [8.998, 3.17, 21.519], [7.167, 9.994, 18.318], [9.997, 9.994, 17.778], [1.344, 8.405, 23.547], [4.959, 8.364, 19.836], [4.532, 1.298, 19.806], [10.087, 6.849, 17.778], [5.153, 4.907, 22.003], [9.032, 8.411, 23.483], [8.996, 10.158, 21.527], [2.574, 4.917, 19.652], [6.273, 3.16, 21.707], [3.783, 1.412, 23.485], [9.001, 6.669, 21.518], [1.962, 0.03, 18.476], [1.028, 6.663, 21.718], [1.304, 4.667, 18.071], [10.161, 3.63, 17.713], [10.329, 4.934, 19.88], [3.784, 8.402, 23.473], [7.742, 6.66, 23.099], [10.186, 1.428, 19.814], [10.408, 4.915, 22.004], [4.993, 5.091, 19.862], [1.969, 8.92, 16.446], [7.737, 3.165, 23.099], [3.749, 6.641, 21.525], [9.046, 6.47, 19.498], [3.572, 10.02, 19.422], [10.408, 8.41, 22.016], [3.743, 10.164, 21.528], [3.744, 3.151, 21.519], [3.782, 4.898, 23.479], [10.409, 1.413, 22.011], [1.342, 1.413, 23.542], [1.339, 4.913, 23.537], [7.74, 10.162, 23.107], [6.05, 8.396, 17.809], [2.05, 1.116, 15.602], [1.021, 3.163, 21.721], [2.493, 10.158, 23.117], [6.593, 8.408, 23.531], [1.022, 10.16, 21.733], [8.948, 3.082, 19.326], [6.185, 5.087, 18.116], [6.587, 4.911, 23.528], [2.069, 4.465, 16.174], [9.029, 4.919, 23.47], [3.845, 3.225, 19.423], [6.544, 1.461, 17.875], [7.318, 3.844, 13.965], [7.582, 5.032, 16.679], [2.492, 6.654, 23.11], [0.99, 8.605, 18.084], [9.892, 8.434, 19.879], [5.152, 1.412, 22.009], [7.399, 7.024, 18.492], [6.59, 1.418, 23.532], [8.425, 2.069, 17.478], [6.617, 2.52, 15.994], [5.16, 8.406, 22.006], [8.514, 3.525, 15.559], [6.268, 10.162, 21.723], [7.594, 1.537, 19.698], [2.492, 3.159, 23.108], [6.274, 6.657, 21.708], [2.235, 2.846, 18.33], [6.964, 8.052, 16.133], [9.513, 8.081, 15.078], [1.652, 2.683, 14.123], [2.236, 6.558, 17.74], [0.25, 6.671, 13.913], [4.846, 6.346, 14.251], [4.554, 1.509, 16.604], [8.568, 6.83, 16.346], [3.283, 5.995, 15.928], [4.477, 9.649, 17.591], [4.181, 8.959, 14.453], [3.355, 10.169, 15.879], [4.812, 6.676, 17.687], [2.251, 1.461, 12.438], [6.962, 1.677, 10.762], [8.454, 8.996, 13.531], [4.387, 3.217, 14.38], [6.546, 8.481, 13.469], [7.808, 4.746, 19.387], [10.134, 2.462, 15.151], [5.681, 4.458, 13.139], [0.56, 1.49, 17.234], [1.931, 6.893, 14.833]]}, "run_times": ["melt and quench of 2 cells with the learned potential PET-MAD, 64 runs (167 atoms): 2,199 to 8,080 s each on 4 vCPUs (AMD EPYC, Intel Xeon).", "r²SCAN relaxation in VASP, 128 runs (167 atoms): 835 to 5,429 s each on 16 vCPUs (AMD EPYC, Intel Xeon).", "HSE06 single point in VASP, 4 runs (167 atoms): 1,705 to 3,071 s each on 16 vCPUs (AMD EPYC, Intel Xeon)."]}